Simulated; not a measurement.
{"formula": "Ni6GeSe2", "space_group": "I4mm", "property": "band gap", "method": {"name": "HSE06, without phonons or spin–orbit coupling", "program": "dft", "known_error": "In our tests HSE06 left no gap in two magnets that are measured to have one of about 1 eV or more."}, "notes": ["The calculation keeps the crystal's symmetry, so it could miss a gap that needs orbitals or charges to order, or atoms to pair."], "caution": "Some of these results are doubtful; see the notes after them.", "values": {"band_gap_eV": 0.0, "sizes_of_the_largest_moments_within_atomic_spheres_μB": {"Ni": 0.94, "Se": 0.11}}, "structure": {"cell": {"a": 3.584, "c": 18.338}, "sites": [["Ni", "2a", 0, 0, 0], ["Ni", "2a", 0, 0, 0.2989], ["Ni", "4b", 0, 0.5, 0.0944], ["Ni", "4b", 0, 0.5, 0.405], ["Ge", "2a", 0, 0, 0.4984], ["Se", "2a", 0, 0, 0.1742], ["Se", "2a", 0, 0, 0.8169]], "relaxed_in": "r²SCAN", "starting_structure": "a guess, made by putting other elements into a known structure and scaling its cell"}, "ground_state": {"method": "r²SCAN", "program": "dft", "energy_above_hull_meV_per_atom": 53, "band_gap_eV": 0.0, "magnetic_order": "ferrimagnetic", "kind_of_order_is_decided_in_this_method": false}, "notes_on_the_results": {"notes": ["Neither spin has a gap at the Fermi level in HSE06.", "HSE06's run for the gap ends with other moments than the ground state's: the net moment per formula unit goes from 0.11 to 0.66 μB and the moment on one Ni goes from 0.11 to 0.66 μB.", "The remaining notes are on the crystal's structure and ground state.", "The magnetic order is undecided, since the lowest states are too close to rank with confidence. DFT often gives a metal weak moments that the real one lacks, so this one's may not be real."]}, "run_times": {"this_property": ["HSE06 single point with band energies, 2 runs (18 atoms, 80 k-points, bands at 12 k-points, spin-polarised): 4.0 to 4.1 min each on 32 vCPUs (AMD EPYC).", "PBEsol+U single point, 2 runs (18 atoms, 15 k-points, spin-polarised): 16 to 23 s each on 4 vCPUs (AMD EPYC).", "PBEsol+U search for the lowest filling of the orbitals (18 atoms, 15 k-points, spin-polarised, light settings): 2.5 min on 4 vCPUs (AMD EPYC).", "Together these used 4.6 vCPU-hours."]}}